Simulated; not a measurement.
{"formula": "Na2BaCaBr6", "space_group": "R3", "property": "spin–orbit splittings at the band edges", "method": {"name": "r²SCAN with spin–orbit coupling", "program": "dft", "known_error": "In our tests on 11 semiconductors with no atom heavier than tellurium, r²SCAN's split-off energies were typically 5% under the measured ones (in Carrier and Wei, arXiv:cond-mat/0403409), while its gaps are usually too narrow, and its spin splittings have had only one test against measurement (Sakano et al., arXiv:1205.3005)."}, "notes": ["The bands, and so the gap, were made self-consistent with spin–orbit coupling, with no atom moved.", "The remaining notes are on the crystal's structure and ground state.", "The gap of a halide in r²SCAN+rVV10 is typically 25 to 35% too narrow, by our tests."], "caution": "Some of these results are doubtful; see the notes after them.", "values": {"r²SCAN_gap_without_the_coupling_eV": 5.25, "r²SCAN_gap_with_the_coupling_eV": 5.11, "valence_top_at": "Γ", "conduction_bottom_at": "Γ", "valence_spin_splitting_meV": 0, "valence_spin_splitting_coefficient_α_eV_Å": "under 0.05", "conduction_spin_splitting_meV": 0, "conduction_spin_splitting_coefficient_α_eV_Å": "under 0.05"}, "structure": {"cell": {"a": 7.503, "c": 20.13}, "sites": [["Na", "3a", 0, 0, 0], ["Na", "3a", 0, 0, 0.4902], ["Ba", "3a", 0, 0, 0.2006], ["Ca", "3a", 0, 0, 0.6878], ["Br", "9b", 0.0158, 0.3478, 0.7558], ["Br", "9b", 0.0199, 0.6196, 0.2588]], "relaxed_in": "r²SCAN+rVV10", "starting_structure": "a calculated one from the Alexandria database"}, "ground_state": {"method": "r²SCAN+rVV10", "program": "dft", "energy_above_hull_meV_per_atom": 52, "magnetic_order": "none"}, "notes_on_the_results": {"notes": ["Without the coupling, the valence edge at Γ has three levels within 89 meV. With it, the second pair of levels there lies 63 meV lower than the first, and the third 351 meV lower. The closest fit to one threefold level has a split-off energy of 312 meV. That doesn't count as a value, since without the coupling another level lies only 209 meV beyond them, and may be among those pairs.", "Without the coupling, the conduction edge isn't a threefold level that lies clear of the other bands, so it gets no split-off energy.", "Spins at the valence edge: the band's two branches lie within 1 meV of each other. Near Γ they have no splitting that is linear in k, or one with a coefficient under 0.05 eV Å. The fit gives about 0.018, which is too small to be resolved here.", "Spins at the conduction edge: the band's two branches lie within 1 meV of each other. Near Γ they have no splitting that is linear in k, or one with a coefficient under 0.05 eV Å. The fit gives about 0.015, which is too small to be resolved here."]}, "run_times": {"this_property": ["r²SCAN single point, 2 runs (10 atoms): 8 s (3×3×3 k-mesh) and 16 s (5×5×5 k-mesh) on 4 vCPUs (Intel Xeon).", "r²SCAN single point with band energies, 2 runs (10 atoms, 3×3×3 k-mesh): 8 s (bands at 3 k-points) and 25 s (bands at 50 k-points) on 4 vCPUs (Intel Xeon).", "r²SCAN+SOC single point with band energies (10 atoms, 3×3×3 k-mesh, with a search for the band edges over many further k-points): 34 s on 16 vCPUs (Intel Xeon).", "Together these used 13 vCPU-minutes."]}}